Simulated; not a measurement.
{"formula": "Mn2(PO4)3", "space_group": "R-3", "property": "electric field gradients and quadrupole couplings", "method": {"name": "r²SCAN+U (U = 1.7 eV on Mn)", "program": "dft", "known_error": "In our tests on 74 crystals, none a known magnet or with a U, 83 quadrupole couplings lay typically 10% from the measured ones, but small ones can be far off, and in four salts with nearly degenerate d orbitals Fe's Mössbauer splittings were mostly 1.6 to 3 times too large."}, "notes": ["The gradients are for atoms at rest. Vzz is the tensor's principal value of largest size. A coupling is the size of eQVzz/h, for the isotope's tabulated quadrupole moment Q (Stone, IAEA, INDC(NDS)-0833, 2021). A site's number counts its element's sites in the structure's order.", "The remaining notes are on the crystal's structure and ground state.", "r²SCAN+U can choose the wrong magnetic order, or give one to a crystal that really has none."], "caution": "Some of these results are doubtful; see the notes after them.", "structure": {"cell": {"a": 8.086, "c": 21.431}, "sites": [["Mn", "6c", 0, 0, 0.14], ["Mn", "6c", 0, 0, 0.3531], ["P", "18f", 0.0005, 0.2853, 0.7494], ["O", "18f", 0.0033, 0.8104, 0.1889], ["O", "18f", 0.0331, 0.1989, 0.0875], ["O", "18f", 0.0833, 0.2168, 0.6972], ["O", "18f", 0.092, 0.2218, 0.403]], "relaxed_in": "r²SCAN+U (U = 1.7 eV on Mn)", "starting_structure": "a calculated one from the Materials Project"}, "values": {"sites": {"Mn1": {"Vzz_1e21_V_per_m2": -0.26, "asymmetry": 0.01, "Vzz_axis": "along c", "isotope": "55Mn", "quadrupole_coupling_size_MHz": 2.06, "highest_NQR_line_MHz": 0.618}, "Mn2": {"Vzz_1e21_V_per_m2": -0.1, "asymmetry": 0.01, "Vzz_axis": "along c", "isotope": "55Mn", "quadrupole_coupling_size_MHz": 0.794, "highest_NQR_line_MHz": 0.238}, "P": {"Vzz_1e21_V_per_m2": 1.29, "asymmetry": 0.51}, "O1": {"Vzz_1e21_V_per_m2": 11.2, "asymmetry": 0.17, "isotope": "17O", "quadrupole_coupling_size_MHz": 6.93, "highest_NQR_line_MHz": 2.07}, "O2": {"Vzz_1e21_V_per_m2": 10.6, "asymmetry": 0.41, "isotope": "17O", "quadrupole_coupling_size_MHz": 6.56, "highest_NQR_line_MHz": 1.91}, "O3": {"Vzz_1e21_V_per_m2": 10.1, "asymmetry": 0.28, "isotope": "17O", "quadrupole_coupling_size_MHz": 6.27, "highest_NQR_line_MHz": 1.85}, "O4": {"Vzz_1e21_V_per_m2": 10.6, "asymmetry": 0.34, "isotope": "17O", "quadrupole_coupling_size_MHz": 6.53, "highest_NQR_line_MHz": 1.92}}}, "ground_state": {"method": "r²SCAN+U", "program": "dft", "energy_above_hull_meV_per_atom": 82, "magnetic_order": "ferrimagnetic", "kind_of_order_is_decided_in_this_method": false}, "notes_on_the_results": {"notes": ["By Löwdin's projections, Mn1's d orbitals hold 4.87 electrons, and dxy + dx²−y² − (dxz + dyz)/2 − dz² is +0.01, with z along the axis of Vzz; Mn2's d orbitals hold 4.87 electrons, and dxy + dx²−y² − (dxz + dyz)/2 − dz² is −0.02, with z along the axis of Vzz. These counts move charge from anions to cations, so they compare only between sites with like neighbours, and to about 0.03 electron. A positive imbalance makes Vzz more positive, but uneven p orbitals, which aren't counted, often outweigh it.", "At P, O1, O2, O3 and O4, a coarser mesh of k-points may change the gradient by up to a quarter, or by 0.04 × 10²¹ V/m² where it is small.", "The gradients are those of the magnetic state, whose order, uneven filling of the orbitals or slight distortion can give a site a gradient or an asymmetry that the structure's symmetry forbids. Where it makes a site's atoms differ, the largest is given. Vzz runs from −0.26 to −0.06 at Mn1, from −0.099 to −0.082 at Mn2, from +1.00 to +1.29 at P and from +10.8 to +11.2 at O1. An NQR line leaves out the hyperfine field of that order, which would split it.", "The remaining notes are on the crystal's structure and ground state.", "The magnetic order is undecided, since the lowest states are too close to rank with confidence.", "The electrons with a U may settle in several states, and this is the lowest that a search found in this cell.", "The ground state's Fermi level lies about 0.1 eV below a gap of about 1.9 eV, with 2 holes between them for every 34 atoms.", "The crystal comes out as a metal with its U, which suits insulators: a U favours moments, and an order of charges or orbitals that would open a gap can be missed."]}, "run_times": {"this_property": ["r²SCAN+U single point with electric field gradients, 2 runs (34 atoms, spin-polarised): 3.4 min (5×5×5 k-mesh) and 7.4 min (294 k-points) on 16 vCPUs (AMD EPYC).", "r²SCAN+U single point (34 atoms, 6×6×6 k-mesh, spin-polarised): 6.5 min on 16 vCPUs (AMD EPYC).", "Together these used 4.6 vCPU-hours."]}}